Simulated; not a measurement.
{"formula": "Ta2O5", "space_group": "C2/c", "property": "point defect", "of": {"defect": "interstitial Co"}, "method": {"name": "r²SCAN supercell at one k-point, searched from several starting structures in PBEsol, relaxed in VASP, given its energies by single points in our DFT code, corrected for its size, and set against HSE06's band edges, with VASP's changes of energy in a larger supercell of 168 atoms", "program": "VASP 6.6.1 for the supercells' structures, with our DFT code for their energies, our DFT code for the band edges and the permittivity, and pydefect 0.10.1 for the correction", "known_error": "Twenty-nine levels of Ti to Cu, nearly all in tetrahedral semiconductors, were 0.2 eV from measured ones on average, but both in gaps of over 3.5 eV were 0.8 too high; formation energies were 0.5 eV off for Schottky and Frenkel pairs, nearly all in halides, and a like calculation of neutral oxygen vacancies was 0.8 eV off; those tests had no larger supercell. All those tests but the oxygen vacancies' had VASP's energies for the supercells, and not our DFT code's. The cells weren't relaxed again in our DFT code, which would usually change the energies only slightly. A capture's relaxation and emission peak are more sensitive to that."}, "notes": ["Charges from +4 to +1 were calculated, in a supercell of 70 atoms whose images lie 9.7 Å apart. There, at one mean-value k-point, away from Γ, VASP relaxed 30 defect structures with PBEsol, and then, with r²SCAN, the best at each charge that the defect held. A relaxation stops, often at its first step in the second functional, once it is predicted to gain under 4 meV more in the first or 8 meV in the second, and that gain is counted. One that runs out of steps may have up to 50 meV left. The size correction (after Kumagai and Oba) uses a static permittivity of 20 to 47 by axis.", "Where Co has a partly filled d or f shell, its levels are less sure, since r²SCAN misplaces such a shell.", "The remaining notes are on the crystal's structure and ground state.", "In a wide-gap oxide of Ti, V, Nb, Ta, Mo or W, the gap in r²SCAN is typically 0 to 15% below the measured edge of absorption, by our tests."], "caution": "Some of these results are doubtful; see the notes after them.", "structure": {"cell": {"a": 12.82, "b": 4.867, "c": 5.534, "beta": 103.83}, "sites": [["Ta", "8f", 0.1403, 0.2463, 0.2653], ["O", "4e", 0, 0.1032, 0.25], ["O", "8f", 0.1103, 0.4452, 0.975], ["O", "8f", 0.2049, 0.0707, 0.6276]], "relaxed_in": "r²SCAN", "starting_structure": "a calculated one from the Open Quantum Materials Database"}, "values": {"host_band_gap_eV": 4.69, "stable_charges": [4, 3, 2, 1, 0], "further_charges_may_be_stable": true, "transition_levels": [{"charges": "+4/+3", "above_valence_band_eV": 0.96, "below_conduction_band_eV": 3.73}, {"charges": "+3/+2", "above_valence_band_eV": 2.3, "below_conduction_band_eV": 2.4}, {"charges": "+2/+1", "above_valence_band_eV": 3.22, "below_conduction_band_eV": 1.47}, {"charges": "+1/0", "above_valence_band_eV": null, "below_conduction_band_eV": null}], "formation_energy_with_fermi_level_at_valence_band_top_eV": {"+4": -8.72, "+3": -7.76, "+2": -5.47, "+1": -2.24, "0": null}, "formation_energy_with_fermi_level_in_mid_gap_eV": -0.77, "growth_for_these_energies": {"favours_the_defect": "most", "chemical_potentials_from_elements_at_0_K_eV": {"Co": 0.0}, "in_equilibrium_with": ["elemental Co"]}, "unpaired_electrons": {"+4": 1, "+3": 0, "+2": 3, "+1": 2}, "capture_of_a_carrier": {"charge_before": 1, "captures": "hole", "zero_phonon_line_eV": 3.22, "relaxation_energy_eV": 0.92, "mean_phonon_energy_meV": 54, "huang_rhys_factor": 17.0, "classical_barrier_to_nonradiative_capture_eV": 1.44, "emission_peak_if_radiative_eV": 2.3, "emission_width_at_300_K_eV": 0.59}}, "ground_state": {"method": "r²SCAN", "program": "our DFT code", "energy_above_hull_meV_per_atom": 0, "magnetic_order": "none"}, "notes_on_the_results": {"notes": ["Aligned by the mean electrostatic potential, HSE06's valence-band top lies 0.72 eV below r²SCAN's, and its conduction-band bottom 0.33 eV above r²SCAN's, whose gap is 3.64 eV with the supercell's settings. These values leave out spin–orbit coupling, which narrows the ground state's gap by 0.04 eV. Unless it is said below, a deep level stays put while those edges move, so its depth changes by that edge's shift.", "The formation energies and levels are from single points in our DFT code with r²SCAN, at the same k-point, on the structures that VASP relaxed: the perfect cell's and the defect's at charges of +4, +3, +2 and +1. The elements' energies are our DFT code's too, as the chemical potentials are. The structures, the spins, the orbitals that decide which states count, the band masses, the changes in the larger supercell and the relaxation that follows a capture are VASP's. So are r²SCAN's own gap and band edges above, and the energy by which the perfect crystal traps a carrier, which therefore compares only roughly with the energies here.", "With r²SCAN, VASP also relaxed the states that are stable or nearly so in a larger supercell, of 168 atoms whose images lie 12.8 Å apart, and corrected them likewise. That changed their energies by +0.24 eV at +4, +0.15 eV at +3, +0.01 eV at +2 and +0.01 eV at +1. The results include those changes, while the structures, the relaxation that follows a capture and any other state's energy are the first cell's. Counting from the valence-band top, the first cell alone gave (+4/+3) at 1.05 eV; (+3/+2) at 2.43 eV; (+2/+1) at 3.23 eV; (+1/0) not settled. A still larger cell might move (+3/+2) by up to as much again, either way.", "The level (+1/0) isn't given: a further electron may well be held like the one before it, but this method can't show how deeply. It isn't known whether the defect can turn negative.", "At a charge of +3, it has 6 O at 1.88 to 1.96 Å. At a charge of +2, with three unpaired electrons and 88% of the atoms' spin on one Co, it has 6 O at 1.97 to 2.29 Å. At a charge of +4, with one unpaired electron and 79% of the atoms' spin on one Co, it has 6 O at 1.84 to 1.94 Å. At a charge of +1, with two unpaired electrons and 85% of the atoms' spin on one Co, it has 6 O at 1.99 to 2.16 Å.", "At a charge of +1 the defect can capture a hole from the valence-band top, which frees 3.22 eV. The atoms then move, by 3.4 amu^½ Å in mass-weighted distance, and give 0.92 eV to phonons, so the emission peaks at 2.30 eV. Of that relaxation, 0.35 eV is the correction for the cell's size, mostly for the ions' polarisation beyond it. The motion and its forces are only those within the cell. By the forces that set off that motion, the phonons' mean energy is 54 meV, and so the Huang–Rhys factor is 17. That makes the band 0.52 eV wide at half its height in the cold, and 0.59 eV at 300 K. The two states' parabolas cross 1.4 eV up, which is the classical barrier to capture without light. Any error in HSE06's gap passes into these energies. Stiff modes rule the phonons' mean energy, so the Huang–Rhys factor is a lower bound. This isn't the light of a transition within Co's own d or f shells, which wasn't calculated. The hole is taken from its band's edge, though by this method it first traps itself in this crystal, by 0.51 eV, which would lower the zero-phonon line by as much. In our tests in GaN, this method's emission peaks were 0.15 to 0.9 eV too low.", "These numbers aren't settled, and are only for information. With the Fermi level at the valence-band top, the formation energy came out at 2.42 eV or less at a charge of 0. A bound isn't a run's energy, but that of the next charge with a weakly bound carrier added.", "With the Fermi level less than 2.73 eV above the valence-band top its energy is below zero, so it would form until it had pushed the Fermi level back.", "No charge more positive than +4 was calculated, though it may reach one, so a level may be missing, and the formation energy too high. Only its likeliest places were calculated, so a lower one may have been missed. Only the nearest neighbours are listed, so longer bonds may be left out. In such a compound of Ta, HSE06's gap may be too wide as well as too narrow, and the levels' depths err with it. The edges' error also passes into the formation energies of charged states, and of those with a shallow or localised carrier.", "The functionals r²SCAN and HSE06 agree that this defect can turn positive (a donor level), and that it is stable at a charge of +4, +3, +2, +1 and 0. A level counts here however deep it is, and needn't dope the crystal. Further charges may be stable in each. The defect has no settled list of charges in DD-RSH-CAM. Of the levels that can be compared, (+3/+2) differs most: r²SCAN and HSE06 put it 49% and 33% of the way up their gaps, and differ by 16% of the gap. Levels that aren't settled in r²SCAN, HSE06 or DD-RSH-CAM are left out of this comparison, and the functionals may differ more on those. These results aren't independent: each hybrid starts from r²SCAN's structures and spins and tries no other charge, and r²SCAN takes HSE06's band edges. The programs differ too, since r²SCAN's energies are our DFT code's and a hybrid's are VASP's, which can account for part of any disagreement. In r²SCAN, the two programs put this defect's levels up to 0.10 eV apart, or 2.2% of the gap."]}, "run_times": {"this_property": ["Our DFT code, r²SCAN single point, 6 runs: from 4 s (14 atoms, 60 k-points) to 85 s (71 atoms, 1 k-point, spin-polarised, charged cell) on 4 vCPUs, summing to 4.7 min.", "Our DFT code, HSE06 single point with band energies (14 atoms, 36 k-points, bands at 7 k-points): 61 s on 16 vCPUs (AMD EPYC).", "Our DFT code, r²SCAN single point with band energies (14 atoms, 120 k-points, bands at 4 k-points): 8 s on 4 vCPUs (AMD EPYC).", "Our DFT code, r²SCAN DFPT Γ-point phonons, permittivity and Born charges with their ground state (14 atoms, 60 k-points, further k-points of its own for the field's response): 23 s on 16 vCPUs (AMD EPYC).", "pydefect, finite-size charge corrections, 43 runs: 2 to 4 s each on 4 vCPUs, summing to 93 s.", "Its runs, timed or not, include those on the perfect crystal, and any on an element, but not those behind its hull of competing phases."]}}